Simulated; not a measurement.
{"formula": "Li2RuO3", "space_group": "C2/m", "property": "orbital make-up of the electronic states", "method": {"name": "r²SCAN, with Löwdin's projections of the states", "program": "our DFT code", "known_error": "In our tests on 61 crystals, our DFT code and VASP agreed within 0.05 eV on a centre and 1 point on a share nine times in ten, but another choice of orbitals often changes a share by 10 to 60% of itself, and typically moves a centre by 0.1 eV, or by 0.3 for an early metal's d and 0.7 for a metal's p."}, "notes": ["Our DFT code projects the states on free atoms' orbitals, made orthogonal by Löwdin's method, and our own script averages over energy, so counts and shares are approximate.", "A shell's centre is the mean energy of the middle 80% of its filled states, over all its element's atoms, and its marks are the means around their 10% and 90% points. Its count includes its share of the bonds, so a formally empty shell has one too.", "What a shell has below the lowest energy that is counted, as in the 2s bands of N, O and F, is left out, so its count can be short.", "Energies are from the Fermi level, and states are counted down to −12 eV. A shell may have gaps between its marks, so its centre is a mean and needn't be a level. Weight in a distant band can pull a mark far out, and the centre too.", "Densities of states are of both spins, and are converged to about 5%, except beside narrow peaks and in dips. Those at the Fermi level are averaged over about 0.1 eV, so beside a steep edge they take in its tail.", "The rest of the states lies in shells that aren't named, such as most elements' outer s, or in no orbital, as between the atoms. Most metals' empty p shells aren't projected on, so their neighbours' counts and shares take in part of that weight.", "The remaining notes are on the crystal's structure and ground state.", "Without a U, r²SCAN can turn an insulating oxide or halide with moments into a metal.", "r²SCAN can give a metal moments that are too large, or that the real one lacks, and can choose the wrong order."], "caution": "The crystal's structure or ground state is in some doubt; see the notes after the results.", "values": {"filled_shells": {"Ru 4d": {"electrons_per_atom": 6.0, "centre_eV": -4.12, "lower_mark_eV": -7.1, "upper_mark_eV": -0.5}, "O 2p": {"electrons_per_atom": 5.0, "centre_eV": -4.41, "lower_mark_eV": -6.9, "upper_mark_eV": -2.0}}, "states_at_the_fermi_level_per_eV_per_atom": 0.024, "mean_states_per_eV_per_atom_in_ranges_from_the_fermi_level": {"−1.5 to 0 eV": 0.31, "−0.3 to 0 eV": 0.06, "0 to 0.3 eV": 0.14, "0 to 1.5 eV": 0.22}, "shares_at_the_fermi_level_percent": {"Ru 4d": 69, "O 2p": 30, "the rest": 2}, "states_at_the_fermi_level_per_eV_per_atom_of_its_element": {"Ru 4d": 0.1, "O 2p": 0.014}}, "structure": {"cell": {"a": 5.156, "b": 8.304, "c": 5.193, "beta": 110.02}, "sites": [["Li", "2a", 0, 0, 0], ["Li", "2d", 0, 0.5, 0.5], ["Li", "4g", 0, 0.3327, 0], ["Ru", "4h", 0, 0.1486, 0.5], ["O", "4i", 0.2526, 0, 0.7653], ["O", "8j", 0.2544, 0.1739, 0.2782]], "relaxed_in": "r²SCAN", "starting_structure": "a calculated one from the Materials Project"}, "ground_state": {"method": "r²SCAN", "program": "our DFT code", "energy_above_hull_meV_per_atom": 0, "magnetic_order": "antiferromagnetic", "kind_of_order_is_decided_in_this_method": false}, "notes_on_the_results": {"notes": ["Within 1.5 eV of the Fermi level the density of states, per eV and atom and averaged over about 0.1 eV, is highest (0.68) at −0.65 eV. It stays above half of that from −0.78 to −0.28 eV. Within 1.5 eV of the Fermi level it is lowest (0.000) at the upper end of that range.", "The remaining notes are on the crystal's structure and ground state.", "The magnetic order is undecided, since the lowest states are too close to rank with confidence.", "The ground state leaves out spin–orbit coupling, which is strong on Ru, and can change or remove the moments, and with them the order and any gap."]}, "run_times": {"this_property": ["Our DFT code, r²SCAN single point with density of states (24 atoms, 256 k-points, 1,575-point k-mesh for the density of states, spin-polarised): 2.0 min on 16 vCPUs (AMD EPYC)."]}}